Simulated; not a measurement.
{"formula": "Zr2Co2Si", "space_group": "Cmmm", "property": "altermagnetism and spin splitting", "method": {"name": "r²SCAN", "program": "dft", "known_error": "Its classing of a given order agreed with a second analysis for all 137 antiferromagnets in our tests, so it is as sure as the calculated order and structure."}, "notes": ["In the calculated order, spins are opposed in all of the Co–Co pairs at 2.61 Å and in none at 3.21 Å. The real crystal's pattern can be another.", "The remaining notes are on the crystal's structure and ground state.", "r²SCAN puts the magnetic metals Cr, Fe and Co too low in energy beside many of their compounds, so one that has been made can seem unstable, most of all where that element is among its competing phases.", "r²SCAN can give a metal moments that are too large, or that the real one lacks, and can choose the wrong order."], "caution": "The crystal's structure or ground state is in some doubt; see the notes after the results.", "values": {"is_altermagnet": false, "largest_spin_moment_within_a_sphere_μB": 1.03}, "structure": {"cell": {"a": 4.01, "b": 12.432, "c": 3.21}, "sites": [["Zr", "4i", 0, 0.1367, 0], ["Co", "4j", 0, 0.3169, 0.5], ["Si", "2c", 0.5, 0, 0.5]], "relaxed_in": "r²SCAN", "starting_structure": "a guess, made by putting other elements into a structure that a learned potential had relaxed, and scaling its cell"}, "ground_state": {"method": "r²SCAN", "program": "dft", "energy_above_hull_meV_per_atom": 231, "magnetic_order": "antiferromagnetic"}, "notes_on_the_results": {"notes": ["It isn't an altermagnet, since a translation takes one spin's atoms to the other's, which makes the two spins' bands the same at every k-point. None of the orders that were searched is one.", "The remaining notes are on the crystal's structure and ground state.", "Another structure of this formula, one from Alexandria in space group C2/c, lies 126 meV per atom below the crystal."]}}